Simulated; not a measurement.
{"formula": "EuCrTeO6", "space_group": "P-31c", "property": "electronic permittivity and Born charges", "method": {"name": "HSE06 perturbation theory, with the ions held, on the structure from r²SCAN, in its magnetic order and averaged over that order's domains", "program": "dft", "known_error": "In our tests of HSE06 on 15 magnetic insulators, beside four in which it gave no value or didn't finish, the electronic permittivity was typically 6% from the measured one, and no crystal's mean error was much over 10%, except in two compounds of Eu, whose values were 20 and 51% too high."}, "notes": ["The indices and the reflectance, at normal incidence, hold well below the gap and above the vibrations, and the polarisability is by Clausius and Mossotti's relation. A single permittivity is a mean over directions, and the single index and the reflectance follow from the mean electronic permittivity. The principal indices are listed lowest first, and the birefringence is their spread.", "Tensors have x along a and y in the plane of a and b, and a Born tensor is that of the atom at its site's listed position, with a row for each direction of the field.", "The structure's stability wasn't tested in HSE06.", "The values leave out spin–orbit coupling.", "The remaining notes are on the crystal's structure and ground state.", "r²SCAN puts Eu's filled 4f levels too high, which narrows the gap of a compound of divalent Eu or closes it, and its volume can be 5% too small. It also binds trivalent Eu too weakly, by about 0.6 eV for each Eu atom beyond its usual error, in our test against measurement.", "Beside the open 4f shell of trivalent Ce, Eu or Yb, the gap in r²SCAN usually opens at the 4f levels, and was 4 to 8 times too narrow in our tests on five oxides.", "r²SCAN can choose the wrong magnetic order, or give one to a crystal that really has none."], "caution": "Some of these results are doubtful; see the notes after them.", "structure": {"cell": {"a": 5.128, "c": 10.121}, "sites": [["Eu", "2b", 0, 0, 0], ["Cr", "2c", "1/3", "2/3", 0.25], ["Te", "2d", "2/3", "1/3", 0.25], ["O", "12i", 0.0053, 0.3721, 0.6438]], "relaxed_in": "r²SCAN", "starting_structure": "a calculated one from the Materials Project"}, "values": {"electronic_permittivity": 3.93, "refractive_index": 1.98, "principal_refractive_indices": [1.915, 2.017, 2.017], "birefringence": 0.102, "reflectance_below_the_gap": 0.109, "electronic_polarisability_Å3_per_formula_unit": 13.6, "electronic_permittivity_tensor": [[4.07, 0, 0], [0, 4.07, 0], [0, 0, 3.67]], "born_charges_e": [{"site": "Eu", "mean": 4.33, "tensor": [[3.98, -0.14, 0], [0.14, 3.98, 0], [0, 0, 5.04]]}, {"site": "Cr", "mean": 2.91, "tensor": [[3.35, 0, 0], [0, 3.35, 0], [0, 0, 2.04]]}, {"site": "Te", "mean": 5.12, "tensor": [[5.6, 0, 0], [0, 5.6, 0], [0, 0, 4.16]]}, {"site": "O", "mean": -2.06, "tensor": [[-2.28, -0.18, 0.43], [-0.18, -2.03, -0.62], [0.36, -0.72, -1.87]]}]}, "ground_state": {"method": "r²SCAN", "program": "dft", "energy_above_hull_meV_per_atom": 0, "magnetic_order": "ferromagnetic", "kind_of_order_is_decided_in_this_method": false}, "notes_on_the_results": {"notes": ["Where the gap without exact exchange is narrow or closed, as it is here, HSE06's electronic permittivity can be far off.", "The remaining notes are on the crystal's structure and ground state.", "Learned potentials relaxed some other structures of this formula and put them higher, and DFT didn't calculate them, so one may still be lower.", "Its Eu has a moment of about 6 μB, which marks it as trivalent, or nearly so. The real trivalent ion has no moment in its ground state, since its orbital moment, which is left out here, cancels its spin. r²SCAN also puts its one empty majority-spin 4f level at or just above the Fermi level, which closes any real gap or makes it far too narrow.", "The magnetic order is undecided, since the lowest states are too close to rank with confidence.", "A distortion to a lower symmetry strains the crystal by up to 0.3%, which is averaged out in the structure that is given."]}, "run_times": {"this_property": ["HSE06 single point (18 atoms, 45 k-points, spin-polarised): 1.9 min on 16 vCPUs (Intel Xeon).", "HSE06 DFPT permittivity and Born charges with their ground state (18 atoms, 45 k-points, further k-points of its own for the field's response, spin-polarised): 8.3 min on 32 vCPUs (AMD EPYC).", "Together these used 4.9 vCPU-hours."]}}